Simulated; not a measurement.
{"series": "Ions by the loss of X from Si(OSiH3)X3, in the gas", "what_changes": "the ligand X", "about": "These values are gathered from the members' own records, and the series may have further members that aren't given here. A pair of members is compared in the methods that have both. The methods disagree on it if two put it in opposite orders, each by more than any stated margin, and it's otherwise too close to tell if one is within that margin. Signs are counted likewise. A percentage is null where the mean size is within the margin. Agreement between methods doesn't show that they're right.", "quantities": [{"quantity": "the threshold at 0 K of dissociative attachment, with the electron on what is lost, in eV", "methods_and_checks": ["A threshold is the least energy that an electron has to bring for the parts at rest, with no barrier or resonance calculated, and a negative one means that the step gives out energy. Single points in PySCF, in a triple-zeta basis with diffuse functions (quadruple zeta for CCSD(T)), on ωB97X-D3(BJ) structures, with a shared spin–orbit shift and, unless the value is vertical, zero-point energy. A member may never have been made. Each ion has the lowest form that any start reached. Other isomers weren't searched for, and may lie lower. Thresholds of attachment aren't checked against measurements."], "members": [{"member": "e⁻ + (SiH3)2O → SiH2(OSiH3) + H⁻ (X = H)", "ωB97M-V": 3.21, "PBE0-D3(BJ)": 3.15, "r²SCAN-D4": 3.07, "B2GP-PLYP-D3(BJ)": 3.35, "CCSD(T)": 3.24}, {"member": "e⁻ + SiF3(OSiH3) → SiF2(OSiH3) + F⁻ (X = F)", "ωB97M-V": 3.73, "PBE0-D3(BJ)": 3.55, "r²SCAN-D4": 3.58, "B2GP-PLYP-D3(BJ)": 3.63, "CCSD(T)": 3.77}, {"member": "e⁻ + SiCl3(OSiH3) → SiCl2(OSiH3) + Cl⁻ (X = Cl)", "ωB97M-V": 1.31, "PBE0-D3(BJ)": 1.18, "r²SCAN-D4": 1.11, "B2GP-PLYP-D3(BJ)": 1.23, "CCSD(T)": 1.31}], "agreement": {"margin": 0.05, "all methods": {"on_each_member's_sign": {"agree": 3, "disagree": 0}, "on_each_pair's_order": {"agree": 3, "disagree": 0}}, "PBE0-D3(BJ) against ωB97M-V": {"on_each_member's_sign": {"agree": 3, "disagree": 0}, "on_each_pair's_order": {"agree": 3, "disagree": 0}, "mean_difference": -0.123, "mean_absolute_difference_as_percent_of_the_mean_size": 4.5, "mean_absolute_difference_in_changes_between_members_as_percent_of_their_mean_size": 5.0}, "r²SCAN-D4 against ωB97M-V": {"on_each_member's_sign": {"agree": 3, "disagree": 0}, "on_each_pair's_order": {"agree": 3, "disagree": 0}, "mean_difference": -0.163, "mean_absolute_difference_as_percent_of_the_mean_size": 5.9, "mean_absolute_difference_in_changes_between_members_as_percent_of_their_mean_size": 2.5}, "B2GP-PLYP-D3(BJ) against ωB97M-V": {"on_each_member's_sign": {"agree": 3, "disagree": 0}, "on_each_pair's_order": {"agree": 3, "disagree": 0}, "mean_difference": -0.0133, "mean_absolute_difference_as_percent_of_the_mean_size": 3.9, "mean_absolute_difference_in_changes_between_members_as_percent_of_their_mean_size": 9.9}, "CCSD(T) against ωB97M-V": {"on_each_member's_sign": {"agree": 3, "disagree": 0}, "on_each_pair's_order": {"agree": 3, "disagree": 0}, "mean_difference": 0.0233, "mean_absolute_difference_as_percent_of_the_mean_size": 0.8, "mean_absolute_difference_in_changes_between_members_as_percent_of_their_mean_size": 1.7}}}, {"quantity": "the threshold at 0 K of dissociative ionisation, in eV", "methods_and_checks": ["A threshold is the least energy that an electron has to bring for the parts at rest, with no barrier or resonance calculated, and a negative one means that the step gives out energy. Single points in PySCF, in a triple-zeta basis with diffuse functions (quadruple zeta for CCSD(T)), on ωB97X-D3(BJ) structures, with a shared spin–orbit shift and, unless the value is vertical, zero-point energy. A member may never have been made. Each ion has the lowest form that any start reached. Other isomers weren't searched for, and may lie lower. The check that follows covers only the members that are marked as within it. On 16 measured thresholds of dissociative ionisation (of halomethanes, three hydrides and three carbonyls), ωB97M-V is off by a mean of 0.25 eV (2.1%), which passes the limit of 3% that was set beforehand, as do its trends."], "members": [{"member": "e⁻ + (SiH3)2O → SiH2(OSiH3)⁺ + H + 2 e⁻ (X = H)", "ωB97M-V": 10.91, "PBE0-D3(BJ)": 10.91, "r²SCAN-D4": 11.01, "B2GP-PLYP-D3(BJ)": 10.86, "CCSD(T)": 11.0}, {"member": "e⁻ + SiF3(OSiH3) → SiF2(OSiH3)⁺ + F + 2 e⁻ (X = F)", "ωB97M-V": 14.81, "PBE0-D3(BJ)": 14.75, "r²SCAN-D4": 14.9, "B2GP-PLYP-D3(BJ)": 14.81, "CCSD(T)": 14.95}, {"member": "e⁻ + SiCl3(OSiH3) → SiCl2(OSiH3)⁺ + Cl + 2 e⁻ (X = Cl)", "ωB97M-V": 12.06, "PBE0-D3(BJ)": 12.07, "r²SCAN-D4": 12.11, "B2GP-PLYP-D3(BJ)": 11.98, "CCSD(T)": 12.08}], "agreement": {"margin": 0.05, "all methods": {"on_each_member's_sign": {"agree": 3, "disagree": 0}, "on_each_pair's_order": {"agree": 3, "disagree": 0}}, "PBE0-D3(BJ) against ωB97M-V": {"on_each_member's_sign": {"agree": 3, "disagree": 0}, "on_each_pair's_order": {"agree": 3, "disagree": 0}, "mean_difference": -0.0167, "mean_absolute_difference_as_percent_of_the_mean_size": 0.2, "mean_absolute_difference_in_changes_between_members_as_percent_of_their_mean_size": 1.8}, "r²SCAN-D4 against ωB97M-V": {"on_each_member's_sign": {"agree": 3, "disagree": 0}, "on_each_pair's_order": {"agree": 3, "disagree": 0}, "mean_difference": 0.08, "mean_absolute_difference_as_percent_of_the_mean_size": 0.6, "mean_absolute_difference_in_changes_between_members_as_percent_of_their_mean_size": 1.3}, "B2GP-PLYP-D3(BJ) against ωB97M-V": {"on_each_member's_sign": {"agree": 3, "disagree": 0}, "on_each_pair's_order": {"agree": 3, "disagree": 0}, "mean_difference": -0.0433, "mean_absolute_difference_as_percent_of_the_mean_size": 0.3, "mean_absolute_difference_in_changes_between_members_as_percent_of_their_mean_size": 2.1}, "CCSD(T) against ωB97M-V": {"on_each_member's_sign": {"agree": 3, "disagree": 0}, "on_each_pair's_order": {"agree": 3, "disagree": 0}, "mean_difference": 0.0833, "mean_absolute_difference_as_percent_of_the_mean_size": 0.7, "mean_absolute_difference_in_changes_between_members_as_percent_of_their_mean_size": 3.1}}}, {"quantity": "the threshold at 0 K of dissociative attachment, with the electron on what remains, in eV", "methods_and_checks": ["A threshold is the least energy that an electron has to bring for the parts at rest, with no barrier or resonance calculated, and a negative one means that the step gives out energy. Single points in PySCF, in a triple-zeta basis with diffuse functions (quadruple zeta for CCSD(T)), on ωB97X-D3(BJ) structures, with a shared spin–orbit shift and, unless the value is vertical, zero-point energy. A member may never have been made. Each ion has the lowest form that any start reached. Other isomers weren't searched for, and may lie lower. Thresholds of attachment aren't checked against measurements."], "members": [{"member": "e⁻ + (SiH3)2O → SiH2(OSiH3)⁻ + H (X = H)", "ωB97M-V": 2.4, "PBE0-D3(BJ)": 2.34, "r²SCAN-D4": 2.4, "B2GP-PLYP-D3(BJ)": 2.52, "CCSD(T)": 2.48}, {"member": "e⁻ + SiF3(OSiH3) → SiF2(OSiH3)⁻ + F (X = F)", "ωB97M-V": 4.67, "PBE0-D3(BJ)": 4.65, "r²SCAN-D4": 4.84, "B2GP-PLYP-D3(BJ)": 4.85, "CCSD(T)": 4.88}, {"member": "e⁻ + SiCl3(OSiH3) → SiCl2(OSiH3)⁻ + Cl (X = Cl)", "ωB97M-V": 2.09, "PBE0-D3(BJ)": 2.15, "r²SCAN-D4": 2.22, "B2GP-PLYP-D3(BJ)": 2.15, "CCSD(T)": 2.16}], "agreement": {"margin": 0.05, "all methods": {"on_each_member's_sign": {"agree": 3, "disagree": 0}, "on_each_pair's_order": {"agree": 3, "disagree": 0}}, "PBE0-D3(BJ) against ωB97M-V": {"on_each_member's_sign": {"agree": 3, "disagree": 0}, "on_each_pair's_order": {"agree": 3, "disagree": 0}, "mean_difference": -0.00667, "mean_absolute_difference_as_percent_of_the_mean_size": 1.5, "mean_absolute_difference_in_changes_between_members_as_percent_of_their_mean_size": 4.7}, "r²SCAN-D4 against ωB97M-V": {"on_each_member's_sign": {"agree": 3, "disagree": 0}, "on_each_pair's_order": {"agree": 3, "disagree": 0}, "mean_difference": 0.1, "mean_absolute_difference_as_percent_of_the_mean_size": 3.3, "mean_absolute_difference_in_changes_between_members_as_percent_of_their_mean_size": 6.6}, "B2GP-PLYP-D3(BJ) against ωB97M-V": {"on_each_member's_sign": {"agree": 3, "disagree": 0}, "on_each_pair's_order": {"agree": 3, "disagree": 0}, "mean_difference": 0.12, "mean_absolute_difference_as_percent_of_the_mean_size": 3.9, "mean_absolute_difference_in_changes_between_members_as_percent_of_their_mean_size": 4.7}, "CCSD(T) against ωB97M-V": {"on_each_member's_sign": {"agree": 3, "disagree": 0}, "on_each_pair's_order": {"agree": 3, "disagree": 0}, "mean_difference": 0.12, "mean_absolute_difference_as_percent_of_the_mean_size": 3.9, "mean_absolute_difference_in_changes_between_members_as_percent_of_their_mean_size": 5.4}}}]}